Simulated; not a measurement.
{"formula": "Ca6SbAs3", "space_group": "Cmc2_1", "property": "orbital make-up of the electronic states", "method": {"name": "r²SCAN+rVV10, with Löwdin's projections of the states", "program": "our DFT code", "known_error": "In our tests on 61 crystals, our DFT code and VASP agreed within 0.05 eV on a centre and 1 point on a share nine times in ten, but another choice of orbitals often changes a share by 10 to 60% of itself, and typically moves a centre by 0.1 eV, or by 0.3 for an early metal's d and 0.7 for a metal's p."}, "notes": ["Our DFT code projects the states on free atoms' orbitals, made orthogonal by Löwdin's method, and our own script averages over energy, so counts and shares are approximate.", "A shell's centre is the mean energy of the middle 80% of its filled states, over all its element's atoms, and its marks are the means around their 10% and 90% points. Its count includes its share of the bonds, so a formally empty shell has one too.", "Energies are from the valence-band top, and states are counted down to −17 eV. A shell may have gaps between its marks, so its centre is a mean and needn't be a level. Weight in a distant band can pull a mark far out, and the centre too.", "The shares of the highest filled and the lowest empty state are means over any states that are degenerate with them. Those within 0.3 eV can differ, since a flatter band nearby can outweigh that state.", "The rest of the states lies in shells that aren't named, such as most elements' outer s, or in no orbital, as between the atoms. Most metals' empty p shells aren't projected on, so their neighbours' counts and shares take in part of that weight.", "The empty d shell of Ca is projected on for the shares, and not for the counts.", "The d shell of Ca is wide enough to take in part of the neighbours' states, so its weight in the filled states can be too high.", "These states are calculated without spin–orbit coupling, which would split Sb 5p.", "The remaining notes are on the crystal's structure and ground state.", "Without spin–orbit coupling, a narrow gap in r²SCAN+rVV10 of a compound of Sb, Te, Hg or Tl can be too wide as well as too narrow."], "structure": {"cell": {"a": 11.137, "b": 14.524, "c": 7.53}, "sites": [["Ca", "4a", 0, 0.0139, 0], ["Ca", "4a", 0, 0.2181, 0.3364], ["Ca", "8b", 0.1659, 0.4769, 0.4245], ["Ca", "8b", 0.1786, 0.2726, 0.9651], ["Sb", "4a", 0, 0.1726, 0.7197], ["As", "4a", 0, 0.3989, 0.152], ["As", "8b", 0.1963, 0.1077, 0.2127]], "relaxed_in": "r²SCAN+rVV10", "starting_structure": "a calculated one from the Alexandria database"}, "values": {"filled_shells": {"Sb 5s": {"electrons_per_atom": 1.8, "centre_eV": -7.85, "lower_mark_eV": -7.9, "upper_mark_eV": -7.2}, "Sb 5p": {"electrons_per_atom": 4.9, "centre_eV": -0.82, "lower_mark_eV": -2.2, "upper_mark_eV": -0.2}, "As 4s": {"electrons_per_atom": 1.8, "centre_eV": -9.69, "lower_mark_eV": -10.0, "upper_mark_eV": -9.2}, "As 4p": {"electrons_per_atom": 5.0, "centre_eV": -1.63, "lower_mark_eV": -2.6, "upper_mark_eV": -0.7}}, "shares_within_0.3_eV_of_the_valence_band_top_percent": {"Sb 5p": 49, "As 4p": 28, "Ca 3d": 19, "the rest": 3}, "shares_within_0.3_eV_of_the_conduction_band_bottom_percent": {"Ca 3d": 59, "As 4s": 6, "As 4p": 3, "Sb 5s": 2, "Sb 5p": 1, "the rest": 29}, "shares_of_the_highest_filled_state_percent": {"Sb 5p": 49, "As 4p": 30, "Ca 3d": 18, "the rest": 2}, "shares_of_the_lowest_empty_state_percent": {"Ca 3d": 46, "As 4s": 12, "Sb 5s": 3, "As 4p": 1, "the rest": 38}}, "ground_state": {"method": "r²SCAN+rVV10", "program": "our DFT code", "energy_above_hull_meV_per_atom": 86, "magnetic_order": "none"}, "run_times": {"this_property": ["Our DFT code, r²SCAN+rVV10 single point with density of states, 2 runs (20 atoms, 36 k-points, 392-point k-mesh for the density of states): 2.1 to 2.4 min each on 16 vCPUs (AMD EPYC).", "Of these, the runs added for the analysis of the shells (methods run: r²SCAN+rVV10) used 34 vCPU-minutes.", "Of these, the runs added for the analysis of the band edges (methods run: r²SCAN+rVV10) used 38 vCPU-minutes.", "A calculation may also rest on runs that weren't added for it."]}}